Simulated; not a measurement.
{"formula": "La16Ni8O33", "space_group": "I-4", "property": "surface energy and work function", "of": {"face": "(1 0 3)", "terminations": ["5 O (out of 9 O), with O at 0.19 Å and O at 0.29 Å beneath it as cut", "4 O (out of 9 O), with O at 0.13 Å beneath it as cut"]}, "method": {"name": "r²SCAN on a slab", "program": "dft", "known_error": "In our r²SCAN tests on four faces of Fe and Ni, work functions were 0.25 to 1.0 eV too low, and Fe's mean surface energy matched measurement; other magnets' are untested."}, "notes": ["The slab was started in the crystal's magnetic order, and no other was tried at the face.", "The surface stress is rough: in our test on one face of a metal, it went from 0.8 to 1.9 N/m with the mesh and the thickness.", "The moments are sizes, for each element's outermost atoms, however deep those lie. Each is within a sphere whose radius is about 0.4 of its atom's shortest bond, so a change in that bond at the face changes the value by that alone.", "The cut shares one plane's atoms unevenly between the two sides, and a face that ends in a whole plane can have very different values.", "The cut breaks 26.3 La–O (2.33 to 3.17 Å) and 6.0 Ni–O (1.92 to 2.26 Å) bonds per nm², for the two new faces together.", "The slab's two sides differ, so its energy and stress are their means, and any pair of numbers is in the order of the terminations.", "The slab's atoms weren't shaken in DFT, so any distortion that orders the orbitals at the face may have been missed. In our tests with a U on six faces whose ions have a choice of orbitals, shaking lowered two surface energies, by 12 and 23%.", "The slab is bare and stoichiometric. A learned potential (PET-OMat) chose its cut and starting positions, from which r²SCAN relaxed it, with its middle held. A reconstruction may have been missed, and no other thickness was tried.", "The remaining notes are on the crystal's structure and ground state.", "Without a U, r²SCAN can turn an insulating oxide or halide with moments into a metal.", "r²SCAN can give a metal moments that are too large, or that the real one lacks, and can choose the wrong order."], "caution": "Some of these results are doubtful; see the notes after them.", "structure": {"cell": {"a": 7.75, "c": 25.203}, "sites": [["La", "8g", 0.0018, 0.2559, 0.4443], ["La", "8g", 0.0073, 0.2447, 0.306], ["La", "8g", 0.0044, 0.2491, 0.8069], ["La", "8g", 0.01, 0.7551, 0.9466], ["Ni", "8g", 0.0005, 0.7471, 0.1258], ["Ni", "8g", 0.0011, 0.2509, 0.6237], ["O", "2a", 0, 0, 0], ["O", "4e", 0, 0, 0.1204], ["O", "4e", 0, 0, 0.3723], ["O", "4f", 0, 0.5, 0.1374], ["O", "4f", 0, 0.5, 0.6267], ["O", "8g", 0.0143, 0.3068, 0.0417], ["O", "8g", 0.025, 0.2476, 0.5384], ["O", "8g", 0.0237, 0.748, 0.7131], ["O", "8g", 0.0223, 0.7661, 0.2134], ["O", "8g", 0.2461, 0.2539, 0.8801], ["O", "8g", 0.2526, 0.2501, 0.1309]], "relaxed_in": "r²SCAN", "starting_structure": "a calculated one from the Materials Project", "slab": {"atoms": 114, "thickness_A": 11.4, "surface_cell": {"a": 7.75, "b": 17.58, "gamma": 77.3}}}, "values": {"mean_surface_energy_J_per_m2": 1.2, "work_function_eV": [4.84, 4.28], "mean_tensile_surface_stress_averaged_over_directions_N_per_m": 0.2, "outer_atoms_move_out_from_slab_middle_A": [{"O": {"least": -0.58, "greatest": -0.35}}, {"O": {"least": -0.5, "greatest": -0.17}}], "moment_within_spheres_of_topmost_atoms_μB": [{"Ni": {"least": 0.8, "greatest": 1.48}}, {"Ni": 1.44}], "their_moment_within_spheres_in_the_crystal_μB": [{"Ni": 1.4}, {"Ni": 1.39}]}, "ground_state": {"method": "r²SCAN", "program": "dft", "energy_above_hull_meV_per_atom": 10, "magnetic_order": "ferrimagnetic", "kind_of_order_is_decided_in_this_method": false}, "notes_on_the_results": {"notes": ["In r²SCAN+U (U = 2.4 eV on Ni) the crystal is a metal. Here it's relaxed and cut without the U, which our slabs keep only for closed shells, or for magnets with a clear gap. The slab's d or f electrons may still have settled in other orbitals than the crystal's, which isn't checked directly.", "Another cut of this face gives 1.13 J/m², as the mean of its two sides.", "The remaining notes are on the crystal's structure and ground state.", "Its opposed Ni moments are equal, as in an antiferromagnet, and it counts as ferrimagnetic only because the cell that was calculated lacks the symmetry that relates their sites in the structure that is given.", "In its magnetic order, a distortion shifts atoms by up to 0.03 Å, which is averaged out in the structure that is given."]}, "run_times": {"this_property": ["The learned potential PET-OMat, first guess at the structure, which DFT may not use (57 atoms): 17 s on 4 vCPUs (AMD EPYC).", "The learned potential PET-OMat, screening and relaxations of candidate slabs, 5 runs: from 14 s (at most 96 atoms) to 8.4 min (at most 200 atoms, 9 faces) on 16 vCPUs, summing to 15 min.", "r²SCAN relaxation in a fixed cell, 4 runs (spin-polarised, cell with vacuum): from 10 min (57 atoms, 25 k-points, 12 steps) to 23 min (114 atoms, 15 k-points, 7 steps) on 16 vCPUs (Intel Xeon), summing to 67 min.", "r²SCAN relaxation in a fixed cell, 2 runs (114 atoms, 15 k-points, spin-polarised, cell with vacuum): 7.1 min (7 steps) and 18 min (9 steps) on 32 vCPUs.", "r²SCAN single point, 6 runs (spin-polarised): from 5.4 min (57 atoms, 336 k-points) to 17 min (114 atoms, 28 k-points, cell with vacuum) on 32 vCPUs, summing to 66 min.", "r²SCAN single point (57 atoms, 252 k-points, spin-polarised): 20 s on one H100 GPU.", "r²SCAN single point, 2 runs (57 atoms, 49 k-points, spin-polarised, cell with vacuum): 8.8 to 9.0 min each on 16 vCPUs (Intel Xeon).", "r²SCAN single point with band energies (57 atoms, 49 k-points, bands at 20 k-points, spin-polarised, cell with vacuum): 9.4 min on 16 vCPUs (Intel Xeon).", "r²SCAN single point with band energies (114 atoms, 28 k-points, bands at 17 k-points, spin-polarised, cell with vacuum): 21 min on 32 vCPUs (Intel Xeon).", "Together these used 89 vCPU-hours and 20 s of an H100.", "These runs were for 6 cuts of its faces together."]}}